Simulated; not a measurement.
{"formula": "C20H16Cl2O4S2", "space_group": "P-1", "property": "band gap", "method": {"name": "HSE06, without phonons or spin–orbit coupling, but for the values that name the coupling", "program": "dft", "known_error": "In our tests on crystals of molecules or rare-gas atoms, HSE06's gap was 2 to 4.6 eV narrower than our G₀W₀'s and 3.8 narrower than one measured band gap, though 0.3 above one edge of absorption."}, "notes": ["HSE06's band edges were sought on its k-mesh, at points where the ground state's bands lie at or near their edges, and where its own levels pointed to a narrower gap. So a place that symmetry doesn't fix is usually taken from those bands, and is only rough.", "Coordinates of k are in the reciprocal axes of the conventional cell."], "values": {"band_gap_eV": 4.14, "gap_type": "indirect", "valence_top_at": "zone-boundary point k = (0.5, 0, −0.5)", "conduction_bottom_at": "Γ", "least_direct_gap_eV": 4.22, "least_direct_gap_at": "near k = (0.38, 0.11, −0.53)", "band_gap_with_spin_orbit_eV": 4.13}, "structure": {"cell": {"a": 5.369, "b": 6.845, "c": 12.409, "alpha": 97.71, "beta": 92.68, "gamma": 92.99}, "sites": [["C", "2i", 0.0445, 0.0902, 0.41], ["C", "2i", 0.0401, 0.3014, 0.8091], ["C", "2i", 0.1095, 0.3107, 0.157], ["C", "2i", 0.1097, 0.6368, 0.8925], ["C", "2i", 0.126, 0.8267, 0.5189], ["C", "2i", 0.1672, 0.9227, 0.4279], ["C", "2i", 0.1784, 0.6467, 0.2422], ["C", "2i", 0.1861, 0.4443, 0.8768], ["C", "2i", 0.2541, 0.4543, 0.2259], ["C", "2i", 0.2549, 0.6491, 0.5451], ["H", "2i", 0.0825, 0.1586, 0.3382], ["H", "2i", 0.0989, 0.1513, 0.7958], ["H", "2i", 0.1673, 0.1607, 0.143], ["H", "2i", 0.175, 0.5935, 0.615], ["H", "2i", 0.2416, 0.5295, 0.4772], ["H", "2i", 0.3567, 0.4067, 0.9171], ["H", "2i", 0.4248, 0.4164, 0.2661], ["H", "2i", 0.4536, 0.686, 0.564], ["O", "2i", 0.4242, 0.9893, 0.2618], ["O", "2i", 0.4269, 0.262, 0.6267], ["S", "2i", 0.3689, 0.8317, 0.3256], ["Cl", "2i", 0.2937, 0.8163, 0.976]], "relaxed_in": "r²SCAN+rVV10", "starting_structure": "a measured one from the Crystallography Open Database"}, "ground_state": {"method": "r²SCAN+rVV10", "program": "dft", "energy_above_hull_meV_per_atom": 242, "band_gap_eV": 3.41, "magnetic_order": "none"}, "notes_on_the_results": {"notes": ["The gap with spin–orbit coupling is HSE06's, less the 0.01 eV that the coupling takes from the gap in r²SCAN on this structure."]}, "run_times": {"this_property": ["HSE06 single point with band energies (44 atoms, 12 k-points, bands at 7 k-points): 23 s on 16 vCPUs (AMD EPYC).", "r²SCAN single point, 2 runs (44 atoms): 6 s (24 k-points) and 17 s (96 k-points) on 16 vCPUs (AMD EPYC).", "r²SCAN single point with band energies, 2 runs (44 atoms, 24 k-points): 13 s (bands at 60 k-points) and 17 s (bands at 112 k-points) on 16 vCPUs (AMD EPYC).", "r²SCAN+SOC single point with band energies (44 atoms, 24 k-points, with a search for the band edges over many further k-points): 22 s on 16 vCPUs (AMD EPYC).", "Together these used 26 vCPU-minutes.", "Of these, the runs added for a study of the band edges with spin–orbit coupling (methods run: r²SCAN, r²SCAN+SOC) used 20 vCPU-minutes.", "A calculation may also rest on runs that weren't added for it."]}}